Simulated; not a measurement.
{"formula": "K4U3MoO12", "space_group": "I4/mmm", "property": "relaxed structure and formation energy", "method": {"name": "r²SCAN+U (U = 1 eV on uranium and 2.7 eV on Mo)", "program": "dft", "known_error": "On oxides and halides of Ce and uranium in our tests, it missed measured formation enthalpies by 0.04 eV per atom on average."}, "notes": ["A learned potential took the relaxation's first steps, and DFT finished it. No distortion of lower symmetry was looked for, except any that an order of spins or orbitals brings, so the crystal may be unstable against one.", "The values with spin–orbit coupling rest on a further run, with no atom moved and the spins started along c. All the others leave it out.", "The hull is built from a list of measured and predicted phases of these elements, in the same method. Most of those were relaxed by a learned potential and then loosely by DFT, which in a few left the potential's cell as it was.", "The energies of the metals with a U, and of O₂, F₂ and Cl₂, each have a shift that is fitted to measured formation enthalpies.", "A label such as U1 counts that element's sites, in the structure's order.", "The formation energy is relative to bcc K, uranium's fitted energy, Mo's fitted energy and O₂'s fitted energy.", "Our list of phases has no other structure of this formula, so none was compared.", "The moments on uranium are the spins alone, without the orbital moment, which opposes the spin and is usually as large or larger. The real moments on uranium, and their order, may be quite different, or they may vanish.", "Uranium has no stable isotope, so this crystal is radioactive.", "The formation energy isn't corrected for spin–orbit coupling.", "The gap in r²SCAN+U may be too narrow, but a U on Mo or W can also open a gap in a crystal that is really a metal.", "r²SCAN+U can choose the wrong magnetic order, or give one to a crystal that really has none.", "With a U, an order of the d orbitals can distort a crystal far more than it really does."], "caution": "Some of these results are doubtful; see the notes after them.", "values": {"formation_energy_eV_per_atom": -2.846, "energy_above_hull_meV_per_atom": 76, "band_gap_eV": 1.27, "density_g_per_cm3": 6.33, "volume_Å3_per_atom": 15.18, "magnetic_order": "ferromagnetic", "kind_of_order_is_decided_in_this_method": false, "net_moment_μB_per_formula_unit": 4.0, "band_gap_with_spin_orbit_eV": 0.96, "dimensions_of_bonding": 3, "is_polar": false, "nearest_neighbours_Å": {"U–O": 2.05, "Mo–O": 2.17, "K–O": 2.99}, "neighbours": {"K": "12 O (4 at 2.99 and 8 at 3.00 Å) [KO₁₂ cuboctahedron]", "U1": "6 O (2 at 2.07 and 4 at 2.17 Å) [UO₆ octahedron]", "U2": "6 O (2 at 2.05, 2 at 2.06 and 2 at 2.12 Å) [UO₆ octahedron]", "Mo": "6 O (2 at 2.17 and 4 at 2.18 Å) [MoO₆ octahedron]", "O1 and O3": "2 U at 2.06 to 2.17 Å (180° apart) and 4 K at 2.99 to 3.00 Å", "O2 and O4": "1 U at 2.05 to 2.07 Å, 1 Mo at 2.17 to 2.18 Å and 4 K at 2.99 to 3.00 Å"}, "shortest_distances_of_other_pairs_Å": {"K–U": 3.67, "K–Mo": 3.67}, "lowest_mixture_of_other_formulas": [{"formula": "KUO3", "space_group": "Pm-3m", "share_of_atoms": 0.75, "formation_energy_eV_per_atom": -3.177, "structure_is_from": "the Materials Project"}, {"formula": "K2MoO4", "space_group": "C2/m", "share_of_atoms": 0.175, "formation_energy_eV_per_atom": -2.199, "structure_is_from": "the Materials Project"}, {"formula": "MoO2", "space_group": "P4_2/mnm", "share_of_atoms": 0.075, "formation_energy_eV_per_atom": -2.052, "structure_is_from": "the Materials Project"}], "energy_above_that_mixture_meV_per_atom": 76}, "structure": {"cell": {"a": 8.465, "c": 8.477}, "sites": [["K", "8f", 0.25, 0.25, 0.25], ["U", "2a", 0, 0, 0], ["U", "4c", 0, 0.5, 0], ["Mo", "2b", 0, 0, 0.5], ["O", "4d", 0, 0.5, 0.25], ["O", "4e", 0, 0, 0.2445], ["O", "8i", 0.2568, 0, 0], ["O", "8j", 0.2421, 0.5, 0]], "relaxed_in": "r²SCAN+U (U = 1 eV on uranium and 2.7 eV on Mo)", "before_relaxation": {"source": "a calculated one from the Alexandria database", "space_group": "Im-3m", "cell": {"a": 8.539}, "sites": [["K", "8c", 0.25, 0.25, 0.25], ["U", "6b", 0, 0.5, 0.5], ["Mo", "2a", 0, 0, 0], ["O", "12d", 0.25, 0, 0.5], ["O", "12e", 0.2589, 0, 0]]}}, "notes_on_the_results": {"notes": ["Another state ties with parallel spins, which are shown by convention.", "The crystal's relaxation began in space group Im-3m with 20 atoms in the primitive cell, and didn't keep that symmetry.", "Through its 6 O, each U shares corners with 4 U (U–O–U 180°) and 2 Mo. Through its 6 O, Mo shares corners with 6 U. That count leaves out K.", "The magnetic order is undecided, since the lowest states are too close to rank with confidence.", "Occupations of the f and d shells' natural orbitals, out of 1 for each spin, with U = 2.7 eV on Mo and 1 eV on uranium: U2, majority 0.29, 0.28, 0.26, 0.18 × 2, 0.12, 0.00 and minority 0.29 × 2, 0.24, 0.15, 0.14, 0.12, 0.00; U1, majority 1.00, 0.26, 0.21 × 2, 0.10 × 2, 0.06 and minority 0.21, 0.16 × 2, 0.09 × 2, 0.06, 0.00; Mo, majority 0.97 × 2, 0.96, 0.30, 0.29 and minority 0.26, 0.24, 0.10 × 2, 0.09. These 5f orbitals are found without spin–orbit coupling, which would mix them, so the real states are combinations of them.", "The electrons with a U may settle in several states, and this is the lowest that a search found in this cell. The orbitals with a U have less symmetry than the starting structure, and the atoms were free to follow.", "Whether the band gap is direct is left open, since the calculated cell is nearly 4 copies of a smaller one, whose bands it folds together."]}, "run_times": {"relaxation_and_ground_state": ["The learned potential PET-OMat, first guess at the structure, which DFT may not use (20 atoms): 8 s on 4 vCPUs (Intel Xeon).", "r²SCAN+U single point, 12 runs: from 19 s (20 atoms, 3×3×3 k-mesh, light settings) to 1.8 min (40 atoms, 16 k-points, spin-polarised, light settings) on 4 vCPUs, summing to 8.6 min.", "r²SCAN+U single point, 8 runs (spin-polarised): from 24 s (40 atoms, 16 k-points, light settings) to 1.8 min (80 atoms, 12 k-points, light settings) on 16 vCPUs (AMD EPYC), summing to 6.4 min.", "r²SCAN+U search for the lowest filling of the orbitals, 3 runs (20 atoms, 2×2×2 k-mesh, spin-polarised, light settings): 17 s to 4.7 min each on 4 vCPUs (AMD EPYC), summing to 8.8 min.", "r²SCAN+U relaxation, 2 runs (20 atoms, 4×4×4 k-mesh, spin-polarised): 79 s (7 steps) and 2.8 min (11 steps) on 16 vCPUs (AMD EPYC).", "r²SCAN+U single point with band energies, 2 runs (20 atoms, 192 k-points, spin-polarised): 26 s (bands at 37 k-points) and 33 s (bands at 16 k-points) on 16 vCPUs (AMD EPYC).", "r²SCAN+U single point with band energies (20 atoms, 3×3×3 k-mesh, bands at 9 k-points, spin-polarised): 37 s on 4 vCPUs (AMD EPYC).", "r²SCAN+U+SOC single point with band energies, 2 runs (20 atoms, 3×3×3 k-mesh): 88 s (bands at 9 k-points) and 3.6 min (with a search for the band edges over many further k-points) on 16 vCPUs (AMD EPYC).", "Together these used 5.6 vCPU-hours."]}}